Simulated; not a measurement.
{"formula": "Na4Cr3USe8", "space_group": "R-3m", "property": "magnetic ground state among collinear orders", "method": {"name": "r²SCAN", "program": "dft", "known_error": "On compounds of Ce, Yb and the actinides in our tests, it told rightly whether a magnet has a net moment or is an antiferromagnet in 29 of 41, and gave moments to 30 of 43 that have no magnetic order. Its competing phases and elements may have used any of our builds. Put on one zero, their energies agreed within 0.13 meV per atom in nine of ten, but about one magnetic run in fifty ended in another state."}, "notes": ["The moments are spins alone, and a site's is that within a sphere whose radius is about 0.4 of its atom's shortest bond.", "A label such as Se1 counts that element's sites, in the structure's order.", "The values with spin–orbit coupling rest on a further run, with no atom moved and the spins started along c. All the others leave it out. A small change in an actinide's spin doesn't show that the coupling matters little.", "The polarisation is averaged over about 0.1 eV.", "A partly filled 5f shell has several states in r²SCAN, and a calculation can end in one that is up to 0.1 eV per atom above the lowest, with another gap and another ranking of the magnetic orders.", "The moments on uranium are the spins alone, without the orbital moment, which opposes the spin and is usually as large or larger. The real moments on uranium, and their order, may be quite different, or they may vanish.", "Without a U, r²SCAN can turn an insulating sulfide or selenide with moments into a metal, as r²SCAN did GaV₄S₈ in our tests, though most such metals had no gap in HSE06 either.", "r²SCAN can give a metal moments that are too large, or that the real one lacks, and can choose the wrong order.", "r²SCAN puts the magnetic metals Cr, Fe and Co too low in energy beside many of their compounds, so this crystal's energy above the hull may be too high."], "caution": "Some of these results are doubtful; see the notes after them.", "structure": {"cell": {"a": 7.742, "c": 20.683}, "sites": [["Na", "3a", 0, 0, 0], ["Na", "9e", 0.5, 0, 0], ["Cr", "9d", 0.5, 0, 0.5], ["U", "3b", 0, 0, 0.5], ["Se", "6c", 0, 0, 0.2319], ["Se", "18h", 0.1564, 0.8436, 0.0935]], "relaxed_in": "r²SCAN", "starting_structure": "a calculated one from the Alexandria database"}, "values": {"magnetic_order": "ferromagnetic", "kind_of_order_is_decided_in_this_method": false, "net_moment_μB_per_formula_unit": 12.0, "magnetisation_T": 0.39, "site_moments_μB": {"Cr": 3.19, "U": 2.17, "Se1": -0.12, "Se2": -0.09}, "spin_polarisation_at_fermi_level_percent": 100, "whole_band_gap_of_the_insulating_spin_eV": 2.4, "with_spin_orbit": {"sizes_of_spin_moments_μB": {"Cr": 3.21, "U": 2.0}, "net_spin_moment_μB_per_formula_unit": 11.89}, "without_it_on_the_same_k_points": {"sizes_of_spin_moments_μB": {"Cr": 3.19, "U": 2.17}, "net_spin_moment_μB_per_formula_unit": 12.0}, "list_of_orders": [{"order": "parallel spins", "energy_meV_per_magnetic_atom": 0}, {"order": "spins opposed in none of the Cr–Cr pairs at 3.87 Å and all at 7.25 Å", "energy_meV_per_magnetic_atom": 2.5}, {"order": "spins opposed in 1/3 of the Cr–Cr pairs at 3.87 Å and 1/6 at 7.25 Å", "energy_meV_per_magnetic_atom": 47}, {"order": "spins opposed in 1/3 of the Cr–Cr pairs at 3.87 Å and 1/3 at 7.25 Å", "energy_meV_per_magnetic_atom": 48}]}, "ground_state": {"method": "r²SCAN", "program": "dft", "energy_above_hull_meV_per_atom": 31}, "notes_on_the_results": {"notes": ["By their coarse meshes of k-points, the list's energies can be several meV off.", "The magnetic order is undecided, since the lowest states are too close to rank with confidence. One of them has opposed spins and no net moment, and the values are for another.", "This is the lowest state found from 11 collinear starts. The list's distances and energies, per Cr or U atom, are from rougher runs with fewer k-points, on the structure relaxed from parallel spins. With the full k-points, and relaxed only where that promised a gain, the best other state lies 3.1 meV per Cr or U atom higher. The list leaves out further states, from +57 up.", "It is a half-metal, with its gap in the minority spin. r²SCAN puts the filled 5f levels of uranium too high and the empty ones too low, which can close a gap, and then makes its magnetic order and spin polarisation unreliable.", "Spin–orbit coupling takes the ground state's density of states at the Fermi level from 0.17 to 0.21 per eV per atom."]}}